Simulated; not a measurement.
{"formula": "BaCaMgAs2", "space_group": "Cmc2_1", "property": "piezoelectric response", "method": {"name": "r²SCAN+rVV10, from the Berry phases and stresses of strained cells, the Born charges and the vibrations at Γ, at 0 K, with the response to a field in r²SCAN", "program": "dft", "known_error": "In our tests of r²SCAN on three crystals like wurtzite, d₃₃ was 2 to 20% from the measured one, and a soft crystal's coefficients, or those whose electrons' and atoms' parts largely cancel, can be much further off."}, "notes": ["The coefficients are the independent ones of one domain, in Voigt's notation, with x along a and y in the plane of a and b. e is for a held strain, and d for a free crystal. Both change sign in the inverted crystal."], "caution": "The crystal's structure or ground state is in some doubt; see the notes after the results.", "values": {"largest_longitudinal_e_C_per_m2": 0.6, "largest_longitudinal_d_pC_per_N": 13.1, "largest_shear_d_pC_per_N": 20.3, "size_of_hydrostatic_d_pC_per_N": 4.3, "largest_longitudinal_g_mV_m_per_N": 76.7, "largest_thickness_coupling_k2_percent": 3.5, "largest_shear_thickness_coupling_k2_percent": 6.2, "largest_clamped_film_e31f_C_per_m2": 0.77, "largest_harvesting_figure_GPa": 3.7, "e_C_per_m2": {"e15": 0.09, "e24": 0.23, "e31": -0.1, "e32": 0.53, "e33": -0.6}, "d_pC_per_N": {"d15": 2.6, "d24": 9.3, "d31": -2.0, "d32": 10.8, "d33": -13.1}, "elastic_constants_GPa": {"C11": 100, "C12": 37.7, "C13": 23.3, "C22": 86.9, "C23": 25.0, "C33": 62.6, "C44": 25.1, "C55": 33.4, "C66": 43.5}}, "structure": {"cell": {"a": 4.451, "b": 17.702, "c": 7.095}, "sites": [["Ba", "4a", 0, 0.1983, 0], ["Ca", "4a", 0, 0.0257, 0.2939], ["Mg", "4a", 0, 0.4071, 0.127], ["As", "4a", 0, 0.1631, 0.5312], ["As", "4a", 0, 0.4455, 0.5034]], "relaxed_in": "r²SCAN+rVV10", "starting_structure": "a calculated one from the Open Quantum Materials Database"}, "ground_state": {"method": "r²SCAN+rVV10", "program": "dft", "energy_above_hull_meV_per_atom": 0, "magnetic_order": "none"}, "notes_on_the_results": {"notes": ["The longitudinal e is largest in size along c, at −0.60 C/m². Of that, −0.03 comes from the electrons with the atoms held, and −0.57 from the atoms' shifts, to which the vibration at 65 cm⁻¹ (62% Ba and 26% As, by kinetic energy) gives −0.69.", "A plate's most nearly longitudinal thickness vibration has a coupling k² of up to 3.5%, with the plate's normal along c. Along it, the static permittivity with the cell held is 17.7, and the stiffness against stretching is 63 GPa. A shear thickness vibration's k² is up to 6.2%, with the normal along (x, y, z) = (0.00, 0.51, 0.86). Its motion is along (x, y, z) = (0.00, 0.80, −0.60), with an e of 0.50 C/m² in size and a stiffness at zero field of 24.3 GPa. The static permittivity along that normal is 17.5.", "In a film that its substrate holds in the plane, the transverse coefficient e₃₁,f, which is the charge on its faces for a stretch in the plane, is up to 0.77 C/m² in size, with the film's normal along c. With that normal, e₃₁,f is +0.77 C/m² for a stretch along (x, y, z) = (0.00, 1.00, 0.00), against +0.13 for one across that. Of the +0.77, +0.01 comes from the electrons with the atoms held, and +0.76 from the atoms' shifts, to which the vibration at 65 cm⁻¹ (62% Ba and 26% As, by kinetic energy) gives +0.63. The harvesting figure e₃₁,f²/ε is up to 3.7 GPa, with the normal along c, where the film's relative permittivity is 18.4.", "In size, the largest longitudinal d is 13.1 pC/N, along c. The largest voltage coefficient g of a plate with electrodes on its faces, which is d over the free crystal's permittivity, both along its normal, is 76.7 mV m/N, along c. The largest shear coefficient of any cut is 20.3 pC/N in size, with the field along (x, y, z) = (0.00, 0.53, 0.85), and the shear in a plane that contains the field. The hydrostatic coefficient, which is the polarisation that an equal pressure on all sides gives, is 4.3 pC/N in size. For a field along the polar axis, in whichever sense gives the larger result, the least of the three principal strain coefficients is −10.8 pC/N.", "The remaining notes are on the crystal's structure and ground state.", "At its size, the gap in r²SCAN+rVV10 is typically 20 to 40% too narrow, by our tests, and can be under half the real one."]}, "run_times": {"this_property": ["r²SCAN+rVV10 finite-difference Γ-point phonons with their ground state (10 atoms, 120 k-points): 94 s on 16 vCPUs (AMD EPYC).", "r²SCAN DFPT permittivity and Born charges with their ground state (10 atoms, 120 k-points, further k-points of its own for the field's response): 36 s on 16 vCPUs (AMD EPYC).", "r²SCAN+rVV10 single point with Berry-phase polarisation, 7 runs (10 atoms, 320 k-points): 15 to 25 s each on 16 vCPUs, summing to 2.2 min.", "Together these used 70 vCPU-minutes."]}}